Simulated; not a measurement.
{"formula": "Ba2Mn2PO3F7", "space_group": "P2_1/c", "property": "band gap", "method": {"name": "HSE06, without phonons or spin–orbit coupling", "program": "dft"}, "notes": ["Excitations within a partly filled d shell can absorb light far below this gap.", "Coordinates of k are in the reciprocal axes of the conventional cell.", "The remaining notes are on the crystal's structure and ground state.", "r²SCAN+U can choose the wrong magnetic order, or give one to a crystal that really has none."], "values": {"band_gap_eV": 5.34, "gap_type": "direct", "valence_top_at": "Γ", "conduction_bottom_at": "Γ", "least_direct_gap_eV": 5.34, "sizes_of_the_largest_moments_within_atomic_spheres_μB": {"Mn": 4.21}}, "structure": {"cell": {"a": 12.29, "b": 7.579, "c": 9.83, "beta": 102.67}, "sites": [["Ba", "4e", 0.0872, 0.1132, 0.3443], ["Ba", "4e", 0.4107, 0.142, 0.1451], ["Mn", "4e", 0.1137, 0.635, 0.5214], ["Mn", "4e", 0.386, 0.6214, 0.0224], ["P", "4e", 0.2505, 0.6153, 0.2767], ["O", "4e", 0.1447, 0.6527, 0.1704], ["O", "4e", 0.2521, 0.6953, 0.4204], ["O", "4e", 0.3573, 0.6463, 0.2299], ["F", "4e", -0.0003, 0.1902, 0.596], ["F", "4e", 0.0273, 0.0602, 0.8822], ["F", "4e", 0.21, 0.038, 0.1592], ["F", "4e", 0.2476, 0.0917, 0.8057], ["F", "4e", 0.2897, 0.1041, 0.4928], ["F", "4e", 0.4773, 0.554, 0.8697], ["F", "4e", 0.5018, 0.1688, 0.9208]], "relaxed_in": "r²SCAN+U (U = 1.7 eV on Mn)", "starting_structure": "a calculated one from the Open Quantum Materials Database"}, "ground_state": {"method": "r²SCAN+U", "program": "dft", "energy_above_hull_meV_per_atom": 0, "band_gap_eV": 4.28, "magnetic_order": "antiferromagnetic"}, "notes_on_the_results": {"notes": ["The valence bands are as high at the zone-boundary point k = (0.5, 0, 0), to within 0.01 eV."], "on_the_method": {"known_error": "We have no test on such salts of divalent manganese, and in our tests on ten ionic halides without moments, to which it gave 4 to 6 eV, HSE06 was 1.1 to 2.6 eV narrower than the measured band gap."}}, "run_times": {"this_property": ["HSE06 single point with band energies (60 atoms, 8 k-points, bands at 4 k-points, spin-polarised): 2.2 min on 32 vCPUs (Intel Xeon)."]}}